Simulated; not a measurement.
{"formula": "Ba3HfF10", "space_group": "Cmcm", "property": "point defect", "of": {"defect": "Al on Hf's site"}, "method": {"name": "r²SCAN supercell at one k-point, searched from several starting structures in PBEsol, relaxed in VASP, given its energies by single points in our DFT code, corrected for its size, and set against HSE06's band edges", "program": "VASP 6.6.1 for the supercells' structures, with our DFT code for their energies, our DFT code for the band edges and the permittivity, and pydefect 0.10.1 for the correction", "known_error": "Twenty-four acceptors' levels were 0.26 eV from measured ones on average, and mostly too deep, and localised holes were up to 0.8 eV too deep; formation energies were 0.5 eV off for Schottky and Frenkel pairs, nearly all in halides, and a like calculation of neutral oxygen vacancies was 0.8 eV off. All those tests but the oxygen vacancies' had VASP's energies for the supercells, and not our DFT code's. The cells weren't relaxed again in our DFT code, which would usually change the energies only slightly. A capture's relaxation and emission peak are more sensitive to that."}, "notes": ["Charges from +1 to −1 were calculated, in a supercell of 56 atoms whose images lie 10.6 Å apart. There, at one mean-value k-point, away from Γ, VASP relaxed twelve defect structures with PBEsol, and then, with r²SCAN, the best at each charge that the defect held. A relaxation stops, often at its first step in the second functional, once it is predicted to gain under 4 meV more in the first or 8 meV in the second, and that gain is counted. One that runs out of steps may have up to 50 meV left. The size correction (after Kumagai and Oba) uses a static permittivity of 8.1 to 13.9 by axis.", "The remaining notes are on the crystal's structure and ground state.", "The gap of a halide in r²SCAN is typically 25 to 35% too narrow, by our tests."], "caution": "Some of these results are doubtful; see the notes after them.", "values": {"host_band_gap_eV": 8.95, "stable_charges": [0, -1], "further_charges_may_be_stable": true, "transition_levels": [{"charges": "0/-1", "above_valence_band_eV": 3.4, "below_conduction_band_eV": 5.55, "kind": "hole localised at the defect"}], "formation_energy_with_fermi_level_at_valence_band_top_eV": {"0": 0.6, "-1": 4.0}, "formation_energy_with_fermi_level_in_mid_gap_eV": -0.48, "growth_for_these_energies": {"favours_the_defect": "most", "chemical_potentials_from_elements_at_0_K_eV": {"Al": -12.82, "Hf": -17.09}, "in_equilibrium_with": ["F₂ gas at 1000 K and 1 bar", "solid BaF₂ from the Materials Project", "solid Ba₂HfF₈ (structure by analogy)", "solid Ba₃Al₂F₁₂ from the Materials Project"]}, "unpaired_electrons": {"0": 1, "-1": 0}, "capture_of_a_carrier": {"charge_before": 0, "captures": "electron", "zero_phonon_line_eV": 5.55, "relaxation_energy_eV": 2.6, "mean_phonon_energy_meV": 49, "huang_rhys_factor": null, "classical_barrier_to_nonradiative_capture_eV": 0.84, "emission_peak_if_radiative_eV": 2.96, "emission_width_at_300_K_eV": 0.98}}, "structure": {"cell": {"a": 10.964, "b": 13.302, "c": 6.084}, "sites": [["Ba", "4c", 0, 0.1117, 0.25], ["Ba", "8g", 0.2133, 0.3884, 0.25], ["Hf", "4c", 0, 0.68, 0.25], ["F", "8e", 0.1387, 0, 0], ["F", "8f", 0, 0.3976, 0.0394], ["F", "8g", 0.1621, 0.5961, 0.25], ["F", "16h", 0.1165, 0.2315, 0.5412]], "relaxed_in": "r²SCAN", "starting_structure": "a guess, made by putting other elements into another crystal's structure, and relaxing or resizing it with learned potentials"}, "ground_state": {"method": "r²SCAN", "program": "our DFT code", "energy_above_hull_meV_per_atom": 4, "magnetic_order": "none"}, "notes_on_the_results": {"notes": ["Aligned by the mean electrostatic potential, HSE06's valence-band top lies 1.06 eV below r²SCAN's, and its conduction-band bottom 0.57 eV above r²SCAN's, whose gap is 7.33 eV with the supercell's settings. These values leave out spin–orbit coupling, which hardly changes the ground state's gap. Unless it is said below, a deep level stays put while those edges move, so its depth changes by that edge's shift.", "The formation energies and levels are from single points in our DFT code with r²SCAN, at the same k-point, on the structures that VASP relaxed: the perfect cell's and the defect's at charges of +1, 0 and −1, and also as the trapped hole distorts it. The elements' energies are our DFT code's too, as the chemical potentials are. The structures, the spins, the orbitals that decide which states count and the relaxation that follows a capture are VASP's. So are r²SCAN's own gap and band edges above, and the energy by which the perfect crystal traps a carrier, which therefore compares only roughly with the energies here.", "At the level (0/−1) the hole is localised on a single F (one with 4 Ba neighbours). Its energy is taken from the orbital that it empties, in the distorted cell with that orbital filled, since r²SCAN would spread it out, and moves with the valence-band top from r²SCAN to HSE06. It isn't known whether the defect can turn positive, since no starting structure put a second hole into the first one's distortion.", "At a charge of −1, it has 6 F at 1.78 to 1.88 Å, where Hf had 8 F at 2.04 to 2.15 Å (of which 2 F are now 3.35 to 3.52 Å away), and lies 0.6 Å off the site, and one F atom has moved 1.0 Å away from the defect's site. At a charge of 0 the defect has the localised hole. 69% of its orbital is on one F, with 26% on another F nearby. The first F's 4 bonds to Ba, of 2.64 to 3.12 Å, lengthen by between 0.06 and 0.47 Å. The F moves 0.23 Å relative to those neighbours. Farther out, three F at 2.82 to 4.69 Å move most, by 0.61 to 0.82 Å.", "These energies put the crystal 4 meV per atom above its competing phases of other formulas, which is within the functional's error, so it is taken as level with them, which narrows the chemical potentials' range or fixes them.", "At a charge of 0 the defect can capture an electron from the conduction-band bottom, which frees 5.55 eV. The atoms then move, by 11.2 amu^½ Å in mass-weighted distance, and give 2.60 eV to phonons, so the emission peaks at 2.96 eV. Of that relaxation, 0.66 eV is the correction for the cell's size, mostly for the ions' polarisation beyond it. The motion and its forces are only those within the cell. By the forces that set off that motion, the phonons' mean energy is 49 meV, and so the Huang–Rhys factor is 53. That makes the band 0.84 eV wide at half its height in the cold, and 0.98 eV at 300 K. The two states' parabolas cross 0.84 eV up, which is the classical barrier to capture without light. Any error in HSE06's gap passes into these energies. Stiff modes rule the phonons' mean energy, and far softer ones the atoms' motion, so that Huang–Rhys factor can't be trusted. The electron is taken from its band's edge, though by this method it first traps itself in this crystal, by 1.39 eV, which would lower the zero-phonon line by as much. In our tests in GaN, this method's emission peaks were 0.15 to 0.9 eV too low.", "At a charge of +1 at least one starting structure didn't settle, or rearranged the whole cell, and is left out.", "These further numbers aren't settled. A state at a charge of +1 isn't counted, since this method can't put a further, loosely held hole on the same footing as the trapped first one. If it is counted, then by r²SCAN's own states, at +1, 0 and −1, without the trapped one, (+1/0) lies 1.17 eV above the valence-band top.", "By this method a hole also traps itself in the perfect crystal, by 1.91 eV, so no more than the rest of its depth binds it to the defect.", "F₂ is taken as no richer than at 1000 K and 1 bar, and all else is at 0 K. With the Fermi level less than 4.95 eV below the conduction-band bottom its energy is below zero, so it would form until it had pushed the Fermi level back.", "Only the nearest neighbours are listed, so longer bonds may be left out. HSE06 often makes so wide a gap too narrow, by a few tenths of an eV or, in the widest, by over 2 eV, so levels may lie further from one edge or both than is given, and one just inside the true gap may be missed. The edges' error also passes into the formation energies of charged states, and of those with a shallow or localised carrier."]}, "run_times": {"this_property": ["Our DFT code, r²SCAN single point (28 atoms, 24 k-points): 13 s on 4 vCPUs (AMD EPYC).", "Our DFT code, HSE06 single point with band energies (28 atoms, 3×3×3 k-mesh, bands at 1 k-point): 2.8 min on 16 vCPUs (AMD EPYC).", "Our DFT code, r²SCAN single point with band energies (28 atoms, 54 k-points, bands at 4 k-points): 26 s on 4 vCPUs (AMD EPYC).", "Our DFT code, r²SCAN DFPT Γ-point phonons, permittivity and Born charges with their ground state (28 atoms, 24 k-points, further k-points of its own for the field's response): 64 s on 16 vCPUs (AMD EPYC).", "pydefect, finite-size charge corrections, 24 runs: 2 to 3 s each on 4 vCPUs (AMD EPYC), summing to 57 s.", "Our DFT code, r²SCAN single point, 5 runs (56 atoms, 1 k-point): from 24 s to 57 s (both of those: charged cell) on 4 vCPUs (Intel Xeon), summing to 3.7 min.", "Our DFT code, r²SCAN single point with band energies (28 atoms, 54 k-points, bands at 12 k-points): 39 s on 4 vCPUs (Intel Xeon).", "Its runs, timed or not, include those on the perfect crystal, and any on an element, but not those behind its hull of competing phases."]}}